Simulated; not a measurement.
{"formula": "Sr2PdAgAl4", "space_group": "Amm2", "property": "Bader charges", "method": {"name": "r²SCAN, with Bader's analysis of the density", "program": "our DFT code", "known_error": "In our tests on over 100 crystals, our DFT code's and VASP's mean charges of an element differed by 0.01 e in the median, and by about 0.3 e at most, in perchlorates, where our DFT code's match a calculation with all the electrons."}, "notes": ["Sites are numbered by element in the order of the structure's list, and are given only where an element's atoms differ by 0.05 e or more.", "A Bader charge is not an oxidation state: in a salt it's usually smaller, and in an alloy it also counts how the atoms share the space.", "Our own script averages the atoms' charges, and gives any maximum of the density on a bond between two like atoms of a non-metal or metalloid to those atoms.", "Electrons between the atoms, as in an electride, count as an atom's unless the density has a maximum there."], "values": {"mean_charges_e": {"Sr": 1.34, "Pd": -3.02, "Ag": -2.32, "Al": 0.66}, "charges_of_unlike_sites_e": {"Al1": 0.73, "Al2": 0.6}, "mean_basin_volumes_Å3": {"Sr": 20.9, "Pd": 34.2, "Ag": 32.0, "Al": 19.2}}, "structure": {"cell": {"a": 7.453, "b": 4.291, "c": 11.562}, "sites": [["Sr", "2a", 0, 0, 0], ["Sr", "2b", 0.5, 0, 0.0957], ["Pd", "2a", 0, 0, 0.2695], ["Ag", "2b", 0.5, 0, 0.8213], ["Al", "4c", 0.1817, 0, 0.7252], ["Al", "4c", 0.3044, 0, 0.3692]], "relaxed_in": "r²SCAN", "starting_structure": "a calculated one from the Open Quantum Materials Database"}, "ground_state": {"method": "r²SCAN", "program": "our DFT code", "energy_above_hull_meV_per_atom": 18, "magnetic_order": "none"}, "run_times": {"this_property": ["Our DFT code, r²SCAN single point with Bader charges (8 atoms, 540 k-points): 30 s on 4 vCPUs (AMD EPYC)."]}}